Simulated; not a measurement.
{"formula": "CaMgGe", "space_group": "Pnma", "property": "Bader charges", "method": {"name": "r²SCAN, with Bader's analysis of the density", "program": "our DFT code", "known_error": "In our tests on over 100 crystals, our DFT code's and VASP's mean charges of an element differed by 0.01 e in the median, and by about 0.3 e at most, in perchlorates, where our DFT code's match a calculation with all the electrons."}, "notes": ["A Bader charge is not an oxidation state: in a salt it's usually smaller, and in an alloy it also counts how the atoms share the space.", "Our own script averages the atoms' charges, and gives any maximum of the density on a bond between two like atoms of a non-metal or metalloid to those atoms."], "caution": "The crystal's structure or ground state is in some doubt; see the notes after the results.", "structure": {"cell": {"a": 7.5, "b": 4.439, "c": 8.332}, "sites": [["Ca", "4c", 0.0198, 0.25, 0.1804], ["Mg", "4c", 0.1425, 0.25, 0.5632], ["Ge", "4c", 0.2691, 0.25, 0.8854]], "relaxed_in": "r²SCAN", "starting_structure": "a calculated one from the Materials Project"}, "values": {"mean_charges_e": {"Ca": 1.35, "Mg": 1.47, "Ge": -2.83}, "mean_basin_volumes_Å3": {"Ca": 15.2, "Mg": 7.7, "Ge": 46.4}}, "ground_state": {"method": "r²SCAN", "program": "our DFT code", "energy_above_hull_meV_per_atom": 0, "magnetic_order": "none"}, "notes_on_the_results": {"notes": ["The remaining notes are on the crystal's structure and ground state.", "Learned potentials relaxed some other structures of this formula and put them higher, and DFT didn't calculate them, so one may still be lower.", "In r²SCAN, a gap as narrow as this crystal's is often half the real one, or less."]}, "run_times": {"this_property": ["Our DFT code, r²SCAN single point with Bader charges (12 atoms, 144 k-points): 13 s on 4 vCPUs (AMD EPYC)."]}}